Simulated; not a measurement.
{"formula": "BaSrAgSb", "space_group": "F-43m", "property": "lattice thermal conductivity", "of": {"temperature_K": 300}, "method": {"name": "the phonons' Boltzmann equation with three-phonon, four-phonon and isotope scattering, and wave-like tunnelling between branches, on forces from r²SCAN+rVV10", "program": "The DFT code, phono3py 4.13 and FourPhonon 1.3, with our own scripts for the force constants", "known_error": "In our test of r²SCAN near 300 K on 44 crystals that are bonded in three dimensions, it lay typically 13% above single crystals' measured values and 50% above polycrystals', and one in ten was off by a factor of 2."}, "notes": ["Ba and Sr are ordered here on sites with like surroundings, over which a real sample may mix them at random. The conductivity is the ordered model's. Scattering by disorder is left out, so the disordered alloy's may be several times lower, above all where it mixes unlike masses.", "The conductivity is a mean over directions, for the perfect lattice as it is at 0 K, whether or not that survives to this temperature.", "The force constants were fitted to the forces in 84 randomly displaced supercells, with Born charges found by perturbation theory with r²SCAN.", "The strongest bonds set the cubic forces' share, which says little of a loosely held atom.", "The carriers' medians are weighted by the heat that each mode carries, and that of the free path needn't be the product of the other two. These medians follow whichever modes still carry the heat, so more scattering can raise them.", "Branches are counted from the lowest at each wavevector.", "The phonons' mesh has 3,375 wavevectors, and a listed mode's share of the heat is that of all its equivalent wavevectors together. The modes nearest Γ also stand for the longer waves that the mesh misses, so their shares, and those of the lowest frequencies, depend on the mesh.", "Tunnelling between branches is in the conductivity, and is left out of the shares of the heat and of the medians.", "Wavevectors q are in the reciprocal axes of the conventional cell.", "The values leave out spin–orbit coupling."], "caution": "The crystal's structure or ground state is in some doubt; see the notes after the results.", "values": {"conductivity_W_per_m_K": 0.99, "isotopically_pure_conductivity_W_per_m_K": 0.99, "conductivity_in_100_nm_grains_W_per_m_K": 0.83, "frequency_below_which_heat_is_carried_in_100_nm_grains_cm-1": {"50%": 55, "90%": 96}, "percent_of_heat_by_the_lowest_three_branches_in_100_nm_grains": 49, "lattice_thermal_diffusivity_mm2_per_s": 0.8, "isochoric_heat_capacity_MJ_per_m3_K": 1.24, "heat_carriers": {"median_free_path_nm": 6.6, "median_speed_km_per_s": 1.4, "median_lifetime_ps": 4.3, "percent_of_heat_capacity_that_carries_half_the_heat": 3.0}, "frequency_below_which_heat_is_carried_cm-1": {"50%": 39, "90%": 93}, "percent_of_heat_by_frequency_cm-1": {"0 to 20": 24, "20 to 40": 27, "40 to 60": 10, "60 to 80": 20, "80 to 100": 13, "100 to 120": 6, "over 120": 1}, "percent_of_heat_by_branch": {"1": 16, "2": 20, "3": 21, "4": 3, "5": 4, "6": 11, "7 to 12": 25}, "modes_that_carry_the_most_heat": [{"branch": 3, "at": "q = (2/15, 0, 0)", "equivalent_wavevectors": 6, "frequency_cm-1": 19, "speed_km_per_s": 3.2, "lifetime_ps": 52, "percent_of_heat": 5.8}, {"branch": 2, "at": "q = (2/15, 2/15, 0)", "equivalent_wavevectors": 12, "frequency_cm-1": 15, "speed_km_per_s": 1.8, "lifetime_ps": 71, "percent_of_heat": 4.0}, {"branch": 3, "at": "q = (1/5, 1/15, 1/15)", "equivalent_wavevectors": 24, "frequency_cm-1": 29, "speed_km_per_s": 2.9, "lifetime_ps": 12, "percent_of_heat": 3.4}, {"branch": 3, "at": "q = (1/15, 1/15, 1/15)", "equivalent_wavevectors": 8, "frequency_cm-1": 15, "speed_km_per_s": 3.2, "lifetime_ps": 22, "percent_of_heat": 3.3}, {"branch": 1, "at": "q = (1/15, 1/15, 1/15)", "equivalent_wavevectors": 8, "frequency_cm-1": 9, "speed_km_per_s": 1.9, "lifetime_ps": 41, "percent_of_heat": 2.3}, {"branch": 2, "at": "q = (1/15, 1/15, 1/15)", "equivalent_wavevectors": 8, "frequency_cm-1": 9, "speed_km_per_s": 1.9, "lifetime_ps": 41, "percent_of_heat": 2.3}, {"branch": 3, "at": "q = (2/15, 2/15, 0)", "equivalent_wavevectors": 12, "frequency_cm-1": 25, "speed_km_per_s": 3.1, "lifetime_ps": 11, "percent_of_heat": 1.9}, {"branch": 2, "at": "q = (1/5, 1/5, 1/15)", "equivalent_wavevectors": 24, "frequency_cm-1": 22, "speed_km_per_s": 1.5, "lifetime_ps": 29, "percent_of_heat": 1.9}], "heat_capacity_weighted_anharmonic_linewidth_percent_of_frequency": 3.8, "cubic_forces_at_classical_thermal_displacements_percent_of_harmonic": 24, "four_phonon_percent_of_heat_carrying_phonons_scattering": 14, "tunnelling_percent_of_conductivity": 10}, "structure": {"cell": {"a": 8.082}, "sites": [["Ba", "4a", 0, 0, 0], ["Sr", "4b", 0.5, 0.5, 0.5], ["Ag", "4c", 0.25, 0.25, 0.25], ["Sb", "4d", 0.75, 0.75, 0.75]], "relaxed_in": "r²SCAN+rVV10", "starting_structure": "a calculated one from the Alexandria database"}, "ground_state": {"method": "r²SCAN+rVV10", "program": "dft", "energy_above_hull_meV_per_atom": 82, "magnetic_order": "none"}, "notes_on_the_results": {"notes": ["The conductivity would be 16% higher without four-phonon scattering, and 2% lower in the relaxation-time approximation.", "Our own correction for the longest sound waves, which phono3py's mesh samples poorly, gives 7% of the conductivity.", "The grains' walls are taken to scatter every phonon. The conductivity in grains includes 0.10 W/(m K) of tunnelling, which was calculated again with the walls' scattering added to the modes' widths.", "Tunnelling isn't calculated again for the mean values without four-phonon scattering and with one isotope of each element, but is held at 0.10 W/(m K).", "By the fitted force constants, the lowest optical mode at Γ is 61 cm⁻¹, with 75% of its kinetic energy on Ag and 16% on Sb; and the lowest mode of the waves that double the cell, at X, is 39 cm⁻¹, moving the atoms mostly across the wavevector, with 52% of its kinetic energy on Ag, 24% on Ba and 21% on Sb. Under 40 cm⁻¹ the fit can be off by tens of cm⁻¹, and can hide a weak instability. A mode can be low because its atoms are heavy, so these shares needn't show which atom is held most loosely.", "A separate calculation of its harmonic spectrum, by frozen waves, found no imaginary mode at its own wavevectors.", "The remaining notes are on the crystal's structure and ground state.", "In r²SCAN+rVV10, a gap as narrow as this crystal's is often half the real one, or less."]}, "run_times": {"this_property": ["Drawing of randomly displaced supercells: 1 s on 4 vCPUs (Intel Xeon).", "r²SCAN+rVV10 single point, 88 runs: from 6 s (20 atoms, 16 k-points) to 79 s (32 atoms, 24 k-points) on 16 vCPUs, summing to 26 min.", "r²SCAN DFPT permittivity and Born charges with their ground state (4 atoms, 7×7×7 k-mesh, 11×11×11 k-mesh for the density and further k-points of its own for the field's response): 94 s on 4 vCPUs (AMD EPYC).", "phono3py and FourPhonon, phonon Boltzmann transport with three-phonon scattering and randomly sampled four-phonon processes, after a fit of force constants to given forces (4 atoms, 3,375 three-phonon q-points): 82 s on 16 vCPUs (Intel Xeon).", "Together these used 7.4 vCPU-hours."]}}